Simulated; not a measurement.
{"formula": "RbCr(SeO4)2", "space_group": "P-3", "property": "orbital make-up of the electronic states", "method": {"name": "r²SCAN, with Löwdin's projections of the states", "program": "our DFT code", "known_error": "In our tests on 61 crystals, our DFT code and VASP agreed within 0.05 eV on a centre and 1 point on a share nine times in ten, but another choice of orbitals often changes a share by 10 to 60% of itself, and typically moves a centre by 0.1 eV, or by 0.3 for an early metal's d and 0.7 for a metal's p."}, "notes": ["Our DFT code projects the states on free atoms' orbitals, made orthogonal by Löwdin's method, and our own script averages over energy, so counts and shares are approximate.", "A shell's centre is the mean energy of the middle 80% of its filled states, over all its element's atoms, and its marks are the means around their 10% and 90% points. Its count includes its share of the bonds, so a formally empty shell has one too.", "What a shell has below the lowest energy that is counted, as in the 2s bands of N, O and F, is left out, so its count can be short.", "Energies are from the valence-band top, and states are counted down to −12 eV, or −17 for Rb 4p. A shell may have gaps between its marks, so its centre is a mean and needn't be a level. Weight in a distant band can pull a mark far out, and the centre too.", "The shares of the highest filled and the lowest empty state are means over any states that are degenerate with them. Those within 0.3 eV can differ, since a flatter band nearby can outweigh that state.", "The rest of the states lies in shells that aren't named, such as most elements' outer s, or in no orbital, as between the atoms. Most metals' empty p shells aren't projected on, so their neighbours' counts and shares take in part of that weight.", "These states are calculated without spin–orbit coupling, which would split Rb 4p and Se 4p.", "The remaining notes are on the crystal's structure and ground state.", "r²SCAN can choose the wrong magnetic order, or give one to a crystal that really has none."], "caution": "The crystal's structure or ground state is in some doubt; see the notes after the results.", "values": {"filled_shells": {"Rb 4p": {"electrons_per_atom": 6.0, "centre_eV": -8.87, "lower_mark_eV": -9.0, "upper_mark_eV": -8.8}, "Cr 3d": {"electrons_per_atom": 4.0, "centre_eV": -1.98, "lower_mark_eV": -6.1, "upper_mark_eV": -0.1}, "Se 4p": {"electrons_per_atom": 1.4, "centre_eV": -6.48, "lower_mark_eV": -7.4, "upper_mark_eV": -3.9}, "O 2p": {"electrons_per_atom": 4.9, "centre_eV": -3.37, "lower_mark_eV": -7.3, "upper_mark_eV": -1.5}}, "shares_within_0.3_eV_of_the_valence_band_top_percent": {"Cr 3d": 63, "O 2p": 33, "Se 4p": 1, "the rest": 4}, "shares_within_0.3_eV_of_the_conduction_band_bottom_percent": {"Cr 3d": 58, "O 2p": 22, "Se 4p": 2, "the rest": 18}, "shares_of_the_highest_filled_state_percent": {"Cr 3d": 61, "O 2p": 35, "the rest": 3}, "shares_of_the_lowest_empty_state_percent": {"Cr 3d": 57, "O 2p": 23, "Se 4p": 1, "the rest": 19}}, "structure": {"cell": {"a": 4.957, "c": 8.599}, "sites": [["Rb", "1a", 0, 0, 0], ["Cr", "1b", 0, 0, 0.5], ["Se", "2d", "1/3", "2/3", 0.3017], ["O", "2d", "1/3", "2/3", 0.1136], ["O", "6g", 0.0336, 0.3341, 0.3627]], "relaxed_in": "r²SCAN", "starting_structure": "a calculated one, made by putting other elements into a structure from the Materials Project or the Crystallography Open Database and relaxing it with the learned potential PET-OMat"}, "ground_state": {"method": "r²SCAN", "program": "our DFT code", "energy_above_hull_meV_per_atom": 0, "magnetic_order": "antiferromagnetic"}, "notes_on_the_results": {"notes": ["The highest energy at which Rb 4p holds most of the states is −8.78 eV, and the next band begins 1.15 eV above that.", "The remaining notes are on the crystal's structure and ground state.", "Without a U, the gap in r²SCAN of a compound with moments on an open d shell can be several times too narrow."]}, "run_times": {"this_property": ["Our DFT code, r²SCAN single point with density of states (24 atoms, 72 k-points, 672-point k-mesh for the density of states, spin-polarised): 3.7 min on 16 vCPUs (Intel Xeon)."]}}